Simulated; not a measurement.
{"material": "amorphous Hf₅₈Ge₃₀Si₁₂ oxide", "nominal_atomic_percent": {"Ge": 10.0, "Hf": 19.33, "O": 66.67, "Si": 4.0}, "how_its_cells_were_made": "The learned potential PET-MAD-S 1.6 cooled 6 melts of about 100 atoms (starting temperature 3800 to 4400 K) at 83 to 98 K/ps, with its pressure corrected to DFT's, to 45% of their starting temperature, and then to 300 K in a few ps. VASP, in r²SCAN+rVV10 without spin, then relaxed each glass's atoms and volume at 0 K. Springs kept the hot anions from pairing. So fast a quench leaves more disorder than a real glass has, and the composition may really crystallise or unmix.", "cells": 6, "density": {"method": "The volume that VASP's r²SCAN+rVV10 gave after the learned potential's quench.", "known_error": "It was 4% from the measured density (root mean square) in 45 oxide glasses and dense films.", "g_per_cm3": 6.76}, "thermal_conductivity": {"method": "Calculated by the harmonic theory of Allen and Feldman, in r²SCAN+rVV10 without spin, by our plane-wave PAW DFT code. That relaxed each cell's atoms again at its volume, to 0.003 eV/Å, and found its force constants by perturbation theory, at 500 eV and Γ. They were interpolated to 4×4×4 wavevectors, with the long-ranged forces of the Born charges. A mode's diffusivity sums its couplings to the others by the heat flux, and we gave that sum's delta function a Gaussian's standard deviation of 1.1 to 1.2 meV, which is four spacings of the lower half of the modes. The modes have Bose–Einstein statistics, and the structure is frozen at every temperature. Anharmonicity, the long free paths of sound waves, any electrons' heat and a film's interfaces are left out.", "known_error": "It usually reads low, and it failed its check on films. For about 55 bulk oxide glasses at room temperature, it gave a median 0.8 of the measured value, and 0.65 to 1.1 for eight in ten. About a quarter of those were measured as diffusivities, which we multiplied by our own heat capacities. For 19 oxide and nitride films the median was 0.8 too, but that range was 0.5 to 1.6, and it predicted the changes between one laboratory's films no better than assuming none. In–Zn and In–Ga–Zn oxides read 0.45 to 0.75, and no oxide of Hf or Zr could be checked. Other temperatures are nearly unchecked, and the cold values can be much lower still, as Si₃N₄'s was at 100 K.", "numerical_tests": "In tests on three to fourteen oxide cells each, other k-points, a higher cutoff or HSE06 moved the value at 300 K by under 2%. Twice the atoms moved Al₂O₃'s by 2%, and SiO₂'s by −1 ± 8%. VASP's force constants, with our own sum, agreed within 3% in two cells.", "cautions": ["Some of these results are doubtful; see the notes after them."], "at_300_k_w_per_m_k": 0.649, "its_standard_error_over_the_cells": 0.01, "by_cell_at_300_k_w_per_m_k": {"1": 0.646, "2": 0.615, "3": 0.668, "4": 0.66, "5": 0.612, "6": 0.692}, "thermal_diffusivity_at_300_k_mm2_per_s": 0.287, "by_temperature_w_per_m_k": {"100 K": 0.344, "150 K": 0.458, "200 K": 0.542, "250 K": 0.603, "300 K": 0.649, "400 K": 0.708, "500 K": 0.742, "600 K": 0.763}, "notes_on_the_results": {"cautions": ["In cell 3, some interpolated modes away from Γ are imaginary, and are left out."]}}, "minimum_thermal_conductivity": {"method": "Cahill and Pohl's formula, for comparison, with the speeds of sound from Voigt's averages of VASP's r²SCAN+rVV10 elastic constants. For those a learned potential proposed how the ions follow a strain.", "known_error": "For about 75 oxides and nitrides, the value at 300 K was a median 1.0 times the measured one, and 0.7 to 1.6 for eight in ten. Such cells' Young's moduli average about a fifth under the measured ones, so the speeds are probably a tenth low.", "longitudinal_and_transverse_speeds_km_per_s": [4.59, 2.44], "at_300_k_w_per_m_k": 0.86, "at_high_temperature_w_per_m_k": 0.94}, "thermodynamics": {"method": "Our harmonic sums over the same r²SCAN+rVV10 modes of our DFT code, at constant volume.", "known_error": "They weren't checked against measurements. They leave out anharmonicity, expansion, the glass transition and the configurational entropy.", "heat_capacity_j_per_g_k": {"100 K": 0.14, "150 K": 0.208, "200 K": 0.262, "250 K": 0.303, "300 K": 0.335, "400 K": 0.378, "500 K": 0.404, "600 K": 0.421}, "vibrational_entropy_at_300_k_j_per_k_and_mole_of_atoms": 19.1, "zero_point_energy_mev_per_atom": 75.4}, "vibrations": {"method": "Our sums over the same harmonic r²SCAN+rVV10 modes and Allen–Feldman diffusivities of our DFT code, with the cells pooled. A participation ratio is 1 where all atoms share a mode's energy equally.", "known_error": "They weren't checked against measurements. In four cells of various glasses, VASP's wavenumbers agreed within about 5 cm⁻¹ (root mean square). So small a cell describes the lowest band poorly, and overstates a localised mode's participation ratio.", "columns": ["per cent of the modes", "their mean diffusivity in mm²/s", "per cent of the conductivity at 300 K", "their mean participation ratio at Γ", "per cent of the infrared intensity at Γ, by the Born charges of every cell"], "by_wavenumber_per_cm": {"0 to 100": [9.3, 0.545, 24.4, 0.23, 0.6], "100 to 200": [18.0, 0.326, 27.3, 0.32, 3.6], "200 to 300": [15.2, 0.232, 15.3, 0.36, 9.9], "300 to 400": [12.6, 0.224, 10.9, 0.32, 15.1], "400 to 500": [12.1, 0.219, 8.8, 0.27, 17.5], "500 to 600": [9.6, 0.223, 6.0, 0.22, 15.0], "600 to 700": [6.9, 0.234, 3.7, 0.2, 10.1], "700 to 800": [5.8, 0.189, 2.0, 0.14, 8.5], "800 to 900": [5.3, 0.132, 1.0, 0.1, 7.7], "900 to 1000": [3.4, 0.108, 0.4, 0.07, 5.9], "1000 to 1100": [1.6, 0.113, 0.1, 0.05, 5.0], "1100 to 1200": [0.2, 0.071, 0.0, 0.03, 0.9]}}, "dielectric_response": {"method": "Perturbation theory in r²SCAN+rVV10 by our DFT code, on a shifted 2×2×2 mesh, with the ions' part from the harmonic modes at Γ. One soft mode can dominate that part in a cell, so these are medians over every cell.", "known_error": "These weren't themselves checked against measurements. In 356 oxide cells both constants were a median 2% above those of a method in VASP, whose static constant erred by about 25% against measured oxides. That one was 1.6 to 1.8 times too high for five of nine films with much La or Zr, and only 0.4 to 0.6 of the four highest measured constants, those of Nb₂O₅, SrTa₂O₆, LaLuO₃ and a bismuth borate.", "electronic_dielectric_constant": 3.6, "static_dielectric_constant": 12.7, "mean_born_charges_e": {"Ge": 3.63, "Hf": 4.78, "O": -2.14, "Si": 3.58}}, "run_times": ["r²SCAN+rVV10 relaxation, perturbation theory with a field and Allen–Feldman sums in our DFT code, 6 runs (99 to 102 atoms): 534 to 1,008 s each on 16 vCPUs (AMD EPYC)."]}